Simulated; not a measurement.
{"formula": "LaScO3", "space_group": "Pnma", "property": "an insulator's gap by self-consistent GW, the same whatever the starting functional", "method": {"name": "QSGW, starting from the crystal as relaxed in r²SCAN", "program": "VASP 6.6.1; our DFT code", "as_run": ["QSGW, by VASP on top of our DFT code's G₀W₀, on the structure that r²SCAN relaxed in our DFT code, without spin–orbit coupling or phonons. Starting from HSE06, the levels and orbitals are iterated in both G and the screening."], "by_quantity": ["band gap, least direct gap: QSGW"], "in_general": "Quasiparticle self-consistent GW iterates the levels and orbitals until they reproduce themselves, so it doesn't depend on the starting functional. Its screening lacks the attraction between electrons and holes and is too weak, so its gaps were 0.55 eV wider than measured ones on average over 154 crystals (Großmann and colleagues, 2025). Spin–orbit coupling and phonons, which both narrow gaps, are left out. Our DFT code calculates the first step and VASP the further cycles. Our own scripts extrapolate the first step in plane waves and k-points, add the cycles' change, corrected for their coarse mesh, and interpolate onto denser bands."}, "notes": ["QSGW, by VASP on top of our DFT code's G₀W₀, on the structure that r²SCAN relaxed in our DFT code, without spin–orbit coupling or phonons. Starting from HSE06, the levels and orbitals are iterated in both G and the screening."], "caution": "Some of these results are doubtful; see the notes after them.", "values": {"band_gap_by_QSGW_in_eV": 7.8, "least_direct_gap_by_QSGW_in_eV": 7.8}, "structure": {"cell": {"a": 5.796, "b": 8.097, "c": 5.678}, "sites": [["La", "4c", 0.0438, 0.25, 0.4891], ["Sc", "4a", 0, 0, 0], ["O", "4c", 0.4679, 0.25, 0.598], ["O", "8d", 0.2042, 0.5522, 0.7043]], "relaxed_in": "r²SCAN", "starting_structure": "a measured one from the Crystallography Open Database"}, "notes_on_the_results": {"notes": ["Band gap by QSGW: 7.80 eV, direct, at Γ. Other k-points, in another valley or along a flat band, lie so near an edge in energy that whether the gap is direct is too close to tell. Taken at face value, the valence band is 0.01 eV lower at a point near k = (0.13, 0.04, 0.28) than at Γ, and the conduction band is 0.08 eV higher at a point near k = (0.13, 0.04, 0.21) than at Γ. Here k is in the reciprocal axes of the conventional cell.", "Between the two edge states HSE06 gives a gap of 6.02 eV, one step of GW from it gives 7.14 and QSGW gives 7.80."], "on_the_method": {"caveats": ["The numerical error is about ±0.13 eV, its largest part from the first step's extrapolations."], "uncertainty_of_the_calculation": {"band gap": "0.13 eV"}}}, "run_times": {"this_calculation": ["Our DFT code, G₀W₀@HSE06 quasiparticle energies with their ground state (20 atoms, 8 k-points, 685 bands, 100 eV screening cutoff): 92 s on 4 vCPUs (AMD EPYC).", "Our DFT code, G₀W₀@HSE06 quasiparticle energies with their ground state (20 atoms, 3×3×3 k-mesh, 685 bands, 100 eV screening cutoff): 86 s on 16 vCPUs (AMD EPYC).", "Our DFT code, G₀W₀@r²SCAN quasiparticle energies with their ground state, 3 runs (20 atoms, 2 k-points): from 13 s (685 bands, 100 eV screening cutoff) to 75 s (1,362 bands, 165 eV screening cutoff) on 4 vCPUs (AMD EPYC), summing to 1.9 min.", "Our DFT code, G₀W₀@r²SCAN quasiparticle energies with their ground state (20 atoms, 2 k-points, 2,617 bands, 260 eV screening cutoff): 51 s on 16 vCPUs (AMD EPYC).", "Our DFT code, r²SCAN single point with band energies (20 atoms, 36 k-points, bands at 8 k-points): 12 s on 4 vCPUs (AMD EPYC)."]}}